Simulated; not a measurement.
{"series": "Guests making the same hops into vacancies of amorphous Ni₅₀Zr₅₀, in which only the guest changes", "guest": "V", "host": "amorphous Ni₅₀Zr₅₀", "what": "One V atom on a site of Ni or Zr, hopping into a vacancy of that site's element beside it. A real glass needn't diffuse by vacancies, which can close up, above all when it's warm.", "method": "Plane-wave PAW DFT in our DFT code, in neutral cells at the host's own lattice, with a Gaussian smearing of 0.1 eV and no vibrational terms. r²SCAN relaxed the atoms to about 0.025 eV/Å, and ran climbing-image elastic bands to 0.06, at the one k-point (¼, ¼, ¼) and without the program's default test that a top has only one unstable direction. Its energies are single points with a search for lower electronic states, on a shifted 2×2×2 mesh, with a smooth cutoff centred on 510 eV, and are extrapolated to no smearing. PBEsol and RPBE have the same structures, scaled to the host's volume in that functional, with no relaxation or search of their own, so a very low barrier can come out negative. They start from r²SCAN's state, or for a foreign guest from V to Ni afresh, with a moment on it.", "search": "The learned potential PET-MAD-S 1.6 tried 96 random vacancies, each with up to three of its nearest like atoms. 54 stayed open at both ends of a hop with a barrier, and each took its easiest such hop. r²SCAN ran 12 of them for the host's own atom, and these are among those that it confirmed. So they aren't a fair sample of all its sites, and probably favour that atom over a guest. A guest starts from that atom's band. The potential also relaxed three bowed paths for it, and r²SCAN ran the lowest that went another way, if that was about as low. Other neighbours' hops, and the vacancy's way back round the guest, weren't tried.", "definitions": "The substitution energy is that of exchanging a host atom for the guest, with both elements as reservoirs. It and the binding count from any lower state to which the host relaxed once its atom was put back (host_settled_by_eV). A vacancy's formation energy is against its own element too. The binding is positive where the guest makes the vacancy cheaper to form. The barrier is the path's top over its start. The activation over the host's own atom is the guest's barrier, less that atom's on the same hop and less the binding. An element's reference is its crystal, relaxed in each functional: body-centred cubic V; face-centred cubic Ni (μB an atom: 0.7 in r²SCAN, 0.6 in PBEsol, 0.7 in RPBE); hexagonal close-packed Zr. A rate is (kT/h) exp(−barrier/kT), with that prefactor assumed, for a guest that is already at the start. It ignores the hop back, and so is no rate of diffusion. Neighbours lie within 0.45 Å of the sum of the two covalent radii. Charges and volumes are Bader's, and are null where the program warned of unstable basins at or beside the guest, and for Be, whose charges proved erratic. Moments are Hirshfeld's, and in a host that is otherwise no magnet a small one on the cell alone may be an artefact. atoms_near lists those within 3.6 Å of the guest, by their x, y and z from it in Å. band is at the one k-point, and gives each image's distance of the guest from its start in Å, and its energy in eV. Of the other bands, an unfinished one was usually stopped as too high, so its top is no saddle, and one to no well ends under 0.05 eV below its top. band's_warnings are the program's own codes. estimated_change_at_a_relaxed_volume_eV comes from the pressures and the bulk modulus, and isn't included in any value.", "lab_check": "This missed its check. In 14 cases in glasses of metals alone, changes between guests in the main method's mean activation over the host's own atom were set against those in measured activation energies of diffusion (Hahn et al., 1987; Dörner and Mehrer, 1991; Sharma et al., 1994; Faupel et al., 2003). They were off by a mean of 0.28 eV, or 99% of their measured size, and 3 of the 6 over 0.3 eV had the right sign. No barrier, binding, substitution energy or vacancy's energy was checked by itself.", "known_errors": "Sites differ, and one guest's barriers in one host scatter by a median 60% of their mean. A missed path leaves a barrier too high. Twice as many bowed paths from another seed moved 48 barriers by a mean of 0.000 eV (0.0% of their mean size). Going from the one k-point to the mesh moved 1309 barriers of voids and vacancies by a mean of 0.05 eV (5% of their mean size), and a 3×3×3 mesh then moved 16 voids' barriers by a mean of 0.02 eV (1% of their mean size). VASP's r²SCAN, on the same structures, differed from 23 barriers by a mean of 0.005 eV (0.5% of their mean size). The test of a top's order left 13 voids' barriers unchanged, 12 of them in metallic glasses. Three more, in trial cells of nitrides, gave no comparison, as the repeat found a lower start. No larger cell was tried.", "the_host": {"cells": "3 periodic cells with no surface, chosen from four or five for a low energy and no strong Bragg peak, though so small a cell can be partly ordered or demixed. Learned potentials quenched them from the melt (NEP89, under 1 GPa, at about 1, 20 and 30 K/ps). The learned PET-MAD-S 1.6 annealed each briefly and kept whichever of 380 or more local disturbances, swaps of unlike atoms among them, lowered it, and r²SCAN relaxed it to about zero stress. Such a glass can still settle further, and a deposited film can be more porous, less pure or crystalline.", "atoms_in_a_cell": {"Ni": 50, "Zr": 50}, "in_r²SCAN_without_spin": {"density_g_cm3": 7.52, "one_cell's_rough_bulk_modulus_GPa": 140, "states_at_the_Fermi_level_per_eV_and_atom": 0.84, "mean_Bader_charges_e": {"Ni": -1.28, "Zr": 1.28}}}, "over_the_hops": {"on_Ni_sites": {"substitution_energy_eV": {"count": 2, "mean": {"r²SCAN": 1.5, "PBEsol": 1.59, "RPBE": 1.57}, "r²SCAN's_range": [1.48, 1.52], "r²SCAN's_standard_error": 0.02, "methods'_agreement_beyond_0.05_eV": {"on_each_member's_sign": {"agree": 2, "disagree": 0}, "on_each_pair's_order": {"agree": 0, "disagree": 0, "too_close_to_tell": 1}}}, "binding_to_the_vacancy_eV": {"count": 1, "mean": {"r²SCAN": -0.04, "PBEsol": -0.28, "RPBE": -0.2}, "methods'_agreement_beyond_0.05_eV": {"on_each_member's_sign": {"agree": 0, "disagree": 0, "too_close_to_tell": 1}}}, "barrier_eV": {"count": 1, "mean": {"r²SCAN": 0.49, "PBEsol": 0.41, "RPBE": 0.44}, "methods'_agreement_beyond_0.05_eV": {"on_each_member's_sign": {"agree": 1, "disagree": 0}}}, "activation_over_the_host's_own_atom_eV": {"count": 1, "mean": {"r²SCAN": -0.06, "PBEsol": 0.11, "RPBE": 0.06}, "methods'_agreement_beyond_0.05_eV": {"on_each_member's_sign": {"agree": 0, "disagree": 1}}}}, "on_Zr_sites": {"substitution_energy_eV": {"count": 2, "mean": {"r²SCAN": 0.45, "PBEsol": 0.76, "RPBE": 0.61}, "r²SCAN's_range": [0.23, 0.67], "r²SCAN's_standard_error": 0.22, "methods'_agreement_beyond_0.05_eV": {"on_each_member's_sign": {"agree": 2, "disagree": 0}, "on_each_pair's_order": {"agree": 1, "disagree": 0}}}, "binding_to_the_vacancy_eV": {"count": 1, "mean": {"r²SCAN": -0.17, "PBEsol": -0.13, "RPBE": -0.12}, "methods'_agreement_beyond_0.05_eV": {"on_each_member's_sign": {"agree": 1, "disagree": 0}}}, "barrier_eV": {"count": 1, "mean": {"r²SCAN": 0.55, "PBEsol": 0.68, "RPBE": 0.64}, "methods'_agreement_beyond_0.05_eV": {"on_each_member's_sign": {"agree": 1, "disagree": 0}}}, "activation_over_the_host's_own_atom_eV": {"count": 1, "mean": {"r²SCAN": 0.57, "PBEsol": 0.61, "RPBE": 0.6}, "methods'_agreement_beyond_0.05_eV": {"on_each_member's_sign": {"agree": 1, "disagree": 0}}}}}, "hops": [{"hop": 1, "cell": 1, "between_sites_of": "Ni", "no_barrier": "From both sites the guest relaxed to within 1 Å of one place, so it makes no hop between them.", "no_binding": "The guest's places with and without the vacancy are 1.1 Å apart, so the difference between two sites might count as binding.", "doubts": ["At the start, the guest lies over 1 Å from its place in the hop of the host's own atom."], "substitution_energy_eV": {"r²SCAN": 1.48, "PBEsol": 1.59, "RPBE": 1.58}, "barrier_of_the_host's_own_atom_eV": {"r²SCAN": 0.18, "PBEsol": 0.24, "RPBE": 0.22}, "vacancy's_formation_energy_with_no_guest_eV": {"r²SCAN": 1.71, "PBEsol": 1.78, "RPBE": 1.68}, "in_r²SCAN": {"with_no_vacancy": {"distance_from_the_site_Å": 0.3, "neighbours": {"Ni": {"count": 3, "shortest_Å": 2.24, "mean_Å": 2.64}, "Zr": {"count": 8, "shortest_Å": 2.7, "mean_Å": 2.97}}, "charge_e": -0.32, "volume_Å³": 17.4, "moment_μB": 1.7, "cell's_moment_μB": 1.9, "moment's_size_in_each_method_μB": {"r²SCAN": 1.7, "PBEsol": 0.0, "RPBE": 1.0}}, "at_the_start": {"neighbours": {"Ni": {"count": 3, "shortest_Å": 2.78, "mean_Å": 2.9}, "Zr": {"count": 9, "shortest_Å": 2.78, "mean_Å": 3.18}}, "charge_e": -0.26, "volume_Å³": 20.2, "moment_μB": 2.4, "cell's_moment_μB": 2.2, "moment's_size_in_each_method_μB": {"r²SCAN": 2.4, "PBEsol": 1.7, "RPBE": 2.1}, "atoms_near": "Ni -0.79 -2.48 0.98; Zr 2.02 1.90 -0.24; Zr -0.44 -0.57 2.72; Ni 0.13 2.48 1.36; Zr -0.97 -2.07 -1.71; Zr 0.15 0.81 -2.79; Ni 1.85 0.90 2.30; Zr -2.32 1.77 1.04; Zr 3.11 -0.95 0.55; Zr -3.38 -0.99 0.54"}}}, {"hop": 2, "cell": 1, "between_sites_of": "Zr", "no_barrier": "Beside this guest, a host atom (Zr) moved into the vacancy, so the guest doesn't make this hop.", "no_binding": "The vacancy didn't stay open beside this guest.", "substitution_energy_eV": {"r²SCAN": 0.67, "PBEsol": 0.99, "RPBE": 0.82}, "barrier_of_the_host's_own_atom_eV": {"r²SCAN": 0.15, "PBEsol": 0.15, "RPBE": 0.18}, "vacancy's_formation_energy_with_no_guest_eV": {"r²SCAN": 2.95, "PBEsol": 3.17, "RPBE": 2.8}, "in_r²SCAN": {"with_no_vacancy": {"distance_from_the_site_Å": 0.1, "neighbours": {"Ni": {"count": 5, "shortest_Å": 2.42, "mean_Å": 2.64}, "Zr": {"count": 8, "shortest_Å": 2.99, "mean_Å": 3.17}}, "charge_e": 0.63, "volume_Å³": 14.1, "moment_μB": 2.0, "cell's_moment_μB": 2.2, "moment's_size_in_each_method_μB": {"r²SCAN": 2.0, "PBEsol": 1.4, "RPBE": 1.8}}, "at_the_start": {"neighbours": {"Ni": {"count": 5, "shortest_Å": 2.37, "mean_Å": 2.63}, "Zr": {"count": 7, "shortest_Å": 2.96, "mean_Å": 3.14}}, "charge_e": 0.46, "volume_Å³": 15.0, "moment_μB": 2.1, "cell's_moment_μB": 2.7, "moment's_size_in_each_method_μB": {"r²SCAN": 2.1, "PBEsol": 1.5, "RPBE": 1.9}, "atoms_near": "Ni -2.13 0.09 -1.04; Ni 2.23 0.46 0.93; Ni 1.23 2.25 -0.70; Ni -0.69 -2.57 -0.47; Ni 0.95 -1.87 -2.06; Zr -1.42 2.58 -0.34; Zr 0.55 0.02 2.93; Zr 1.93 -2.20 0.61; Zr -0.49 -0.03 -3.10; Zr -2.00 -1.89 1.54; Zr 2.68 0.24 -1.75; Ni -1.38 2.05 2.30; Zr 1.16 2.85 1.79"}}}, {"hop": 3, "cell": 2, "between_sites_of": "Zr", "barrier_eV": {"r²SCAN": 0.55, "PBEsol": 0.68, "RPBE": 0.64}, "end_over_start_eV": {"r²SCAN": 0.11, "PBEsol": 0.24, "RPBE": 0.23}, "substitution_energy_eV": {"r²SCAN": 0.23, "PBEsol": 0.53, "RPBE": 0.4}, "binding_to_the_vacancy_eV": {"r²SCAN": -0.17, "PBEsol": -0.13, "RPBE": -0.12}, "activation_over_the_host's_own_atom_eV": {"r²SCAN": 0.57, "PBEsol": 0.61, "RPBE": 0.6}, "barrier_of_the_host's_own_atom_eV": {"r²SCAN": 0.14, "PBEsol": 0.2, "RPBE": 0.16}, "vacancy's_formation_energy_with_no_guest_eV": {"r²SCAN": 1.67, "PBEsol": 1.68, "RPBE": 1.5}, "log10_of_the_hop's_rate_per_s": {"100 °C": {"r²SCAN": 5.5, "PBEsol": 3.7, "RPBE": 4.2, "spread": 1.8}, "400 °C": {"r²SCAN": 9.0, "PBEsol": 8.0, "RPBE": 8.4, "spread": 1.0}}, "in_r²SCAN": {"with_no_vacancy": {"distance_from_the_site_Å": 0.1, "neighbours": {"Ni": {"count": 6, "shortest_Å": 2.5, "mean_Å": 2.64}, "Zr": {"count": 7, "shortest_Å": 2.75, "mean_Å": 3.13}}, "charge_e": 0.49, "volume_Å³": 13.7, "moment_μB": 1.8, "cell's_moment_μB": 2.2, "moment's_size_in_each_method_μB": {"r²SCAN": 1.8, "PBEsol": 1.1, "RPBE": 1.5}}, "at_the_start": {"neighbours": {"Ni": {"count": 6, "shortest_Å": 2.47, "mean_Å": 2.65}, "Zr": {"count": 6, "shortest_Å": 2.76, "mean_Å": 3.09}}, "charge_e": 0.46, "volume_Å³": 14.2, "moment_μB": 1.8, "cell's_moment_μB": 2.1, "moment's_size_in_each_method_μB": {"r²SCAN": 1.8, "PBEsol": 0.9, "RPBE": 1.4}, "atoms_near": "Ni 0.44 -1.81 1.62; Ni 2.31 0.70 -0.63; Ni 0.37 2.03 -1.45; Ni 1.81 0.39 1.91; Zr 0.38 2.37 1.35; Zr 0.75 -2.32 -1.40; Zr -1.93 -0.13 -2.09; Ni 0.76 -0.10 -2.76; Ni -1.67 -2.33 -0.33; Zr -2.95 -0.59 1.06; Zr -2.46 2.35 -0.06; Ni -2.02 1.49 2.40; Zr 2.98 -1.71 0.92"}, "at_the_top": {"neighbours": {"Ni": {"count": 5, "shortest_Å": 2.33, "mean_Å": 2.68}, "Zr": {"count": 7, "shortest_Å": 2.74, "mean_Å": 3.23}}, "charge_e": 0.53, "volume_Å³": 15.0, "moment_μB": 2.1, "cell's_moment_μB": 1.8, "moment's_size_in_each_method_μB": {"r²SCAN": 2.2, "PBEsol": 1.6, "RPBE": 1.9}, "atoms_near": "Ni 1.30 -1.86 0.50; Ni -1.52 1.66 1.22; Ni 2.40 0.50 0.73; Zr 1.07 2.52 -0.08; Zr -2.76 -0.34 -0.25; Ni -1.21 -2.05 -1.51; Zr -0.94 0.31 -2.93; Ni 2.46 0.48 -1.86; Zr 1.32 -1.99 -2.39; Zr -1.94 2.60 -1.12; Zr 0.03 1.57 3.17; Ni 0.08 -2.37 2.67"}, "moving_most_across_the_top": "the guest", "at_the_end": {"neighbours": {"Ni": {"count": 5, "shortest_Å": 2.36, "mean_Å": 2.56}, "Zr": {"count": 6, "shortest_Å": 2.89, "mean_Å": 3.14}}, "charge_e": 0.59, "volume_Å³": 14.4, "moment_μB": 1.9, "cell's_moment_μB": 1.9, "moment's_size_in_each_method_μB": {"r²SCAN": 1.9, "PBEsol": 1.2, "RPBE": 1.6}}, "jump_Å": 2.85, "neighbours_left_behind": 8, "other_atoms_that_moved_over_1_Å": [], "band": [[0.0, 0.0], [0.3, 0.13], [0.7, 0.4], [1.1, 0.54], [1.4, 0.59], [2.0, 0.46], [2.5, 0.29], [2.9, 0.19]], "moved_with_spin": true, "rise_in_the_cell's_pressure_from_start_to_top_GPa": 0.17, "estimated_change_at_a_relaxed_volume_eV": {"barrier": 0.03}}}, {"hop": 4, "cell": 3, "between_sites_of": "Ni", "barrier_eV": {"r²SCAN": 0.49, "PBEsol": 0.41, "RPBE": 0.44}, "end_over_start_eV": {"r²SCAN": -0.21, "PBEsol": -0.08, "RPBE": -0.07}, "substitution_energy_eV": {"r²SCAN": 1.52, "PBEsol": 1.6, "RPBE": 1.56}, "binding_to_the_vacancy_eV": {"r²SCAN": -0.04, "PBEsol": -0.28, "RPBE": -0.2}, "activation_over_the_host's_own_atom_eV": {"r²SCAN": -0.06, "PBEsol": 0.11, "RPBE": 0.06}, "barrier_of_the_host's_own_atom_eV": {"r²SCAN": 0.6, "PBEsol": 0.59, "RPBE": 0.57}, "vacancy's_formation_energy_with_no_guest_eV": {"r²SCAN": 1.24, "PBEsol": 1.26, "RPBE": 1.25}, "log10_of_the_hop's_rate_per_s": {"100 °C": {"r²SCAN": 6.2, "PBEsol": 7.3, "RPBE": 7.0, "spread": 1.1}, "400 °C": {"r²SCAN": 9.5, "PBEsol": 10.1, "RPBE": 9.9, "spread": 0.6}}, "host_settled_by_eV": {"r²SCAN": 0.12}, "in_r²SCAN": {"with_no_vacancy": {"distance_from_the_site_Å": 0.2, "neighbours": {"Ni": {"count": 2, "shortest_Å": 2.83, "mean_Å": 2.85}, "Zr": {"count": 8, "shortest_Å": 2.66, "mean_Å": 2.81}}, "charge_e": -0.81, "volume_Å³": 19.1, "moment_μB": 1.7, "cell's_moment_μB": 1.8, "moment's_size_in_each_method_μB": {"r²SCAN": 1.7, "PBEsol": 0.0, "RPBE": 1.1}}, "at_the_start": {"neighbours": {"Ni": {"count": 1, "shortest_Å": 2.87, "mean_Å": 2.87}, "Zr": {"count": 10, "shortest_Å": 2.69, "mean_Å": 3.06}}, "charge_e": -0.95, "volume_Å³": 21.6, "moment_μB": 1.9, "cell's_moment_μB": 1.7, "moment's_size_in_each_method_μB": {"r²SCAN": 1.9, "PBEsol": 1.0, "RPBE": 1.5}, "atoms_near": "Zr -1.40 -1.89 1.31; Zr -2.05 1.38 1.09; Zr 0.42 -2.28 -1.40; Zr 1.69 1.33 -1.69; Zr 1.89 1.29 1.51; Ni -0.02 2.81 0.56; Zr -2.49 -0.64 -1.30; Zr -1.22 2.42 -2.01; Zr 1.55 -1.72 2.52"}, "at_the_top": {"neighbours": {"Ni": {"count": 2, "shortest_Å": 2.76, "mean_Å": 2.99}, "Zr": {"count": 10, "shortest_Å": 2.66, "mean_Å": 3.12}}, "charge_e": -0.6, "volume_Å³": 20.5, "moment_μB": 2.1, "cell's_moment_μB": 1.7, "moment's_size_in_each_method_μB": {"r²SCAN": 2.1, "PBEsol": 0.9, "RPBE": 1.7}, "atoms_near": "Zr 0.21 -1.02 2.45; Zr 0.51 2.61 0.40; Ni 2.40 0.35 1.31; Zr -1.04 -0.91 -2.41; Zr -2.67 -0.88 0.33; Zr 2.31 0.02 -1.76; Zr -0.66 -3.05 0.03; Ni 0.63 1.57 2.73; Zr 0.18 2.27 -2.58; Zr 2.26 -2.74 0.05; Zr -2.86 2.14 -0.13"}, "moving_most_across_the_top": "the guest", "at_the_end": {"neighbours": {"Ni": {"count": 3, "shortest_Å": 2.68, "mean_Å": 2.83}, "Zr": {"count": 10, "shortest_Å": 2.69, "mean_Å": 3.13}}, "charge_e": -0.41, "volume_Å³": 18.8, "moment_μB": 2.1, "cell's_moment_μB": 2.7, "moment's_size_in_each_method_μB": {"r²SCAN": 2.1, "PBEsol": 1.3, "RPBE": 1.8}}, "jump_Å": 3.16, "neighbours_left_behind": 5, "other_atoms_that_moved_over_1_Å": [], "band": [[0.0, 0.0], [0.2, -0.03], [0.7, 0.27], [1.4, 0.36], [1.7, 0.34], [2.0, 0.42], [2.5, 0.3], [2.9, 0.01], [3.1, -0.08], [3.2, -0.12]], "band's_warnings": ["neb_end_point"], "moved_with_spin": true, "rise_in_the_cell's_pressure_from_start_to_top_GPa": -0.02, "estimated_change_at_a_relaxed_volume_eV": {"barrier": 0.0}}}], "run_times": ["r²SCAN relaxations and elastic bands in our DFT code, for a hop into a vacancy, 3 runs (99 atoms): 35 to 52 s each on one H200.", "searches for lower electronic states, and single points in r²SCAN, PBEsol and RPBE, in our DFT code, 7 runs (99 to 100 atoms): 38 to 144 s each on one H200.", "a search for paths on the learned potential PET-MAD-S 1.6, 4 runs (99 atoms): 451 to 731 s each on 4 vCPUs (AMD EPYC).", "r²SCAN relaxations and elastic bands in our DFT code, for a hop into a vacancy, 5 runs (99 atoms): 28 to 709 s each on one H100.", "searches for lower electronic states, and single points in r²SCAN, PBEsol and RPBE, in our DFT code, 9 runs (99 to 100 atoms): 38 to 121 s each on one H100.", "r²SCAN relaxations in our DFT code, of a guest on the host's site, 4 runs (100 atoms): 680 to 930 s each on 8 vCPUs (AMD EPYC 9755, Intel Xeon 6975P-C).", "r²SCAN relaxation of an element's crystal in our DFT code, 3 runs (1 to 2 atoms): 7 to 12 s each on 8 vCPUs (AMD EPYC).", "PBEsol relaxation of an element's crystal in our DFT code, 3 runs (1 to 2 atoms): 7 to 8 s each on 8 vCPUs (AMD EPYC).", "RPBE relaxation of an element's crystal in our DFT code, 3 runs (1 to 2 atoms): 8 to 9 s each on 8 vCPUs (AMD EPYC)."]}